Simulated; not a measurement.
{"reaction": "SiH3(NiPr2) + H2O → SiH2(NiPr2)(OH) + H2", "what": "Exchange of H in (diisopropylamino)silane (DIPAS) with H2O, in the gas", "ligands": {"NiPr2": "diisopropylamido", "OH": "hydroxo"}, "about": "Each species is calculated as one uncharged molecule in vacuum, in its lowest form found, whatever its form in a real solid, liquid or vapour. Molecules are chosen to fill series, and some have never been made.", "series": ["Exchange of H in SiH3Z with H2O, in the gas", "Exchange of H in SiH3(NiPr2) with a co-reactant, in the gas"], "method": {"program": "The DFT code, in Gaussian basis sets, with all electrons and scalar relativity (X2C).", "structures": "Shapes, conformers and spins were searched with the learned potential OrbMol-v2. The lowest few of each spin were then relaxed in PBE0-D3(BJ), which also gave the harmonic vibrations. That used x2c-TZVPPall on C and H, and the energies' basis on other atoms.", "energies": "Single points on those structures, each with a search for lower electronic states, in x2c-TZVPPall (quadruple zeta from K on) with added diffuse functions, and with no counterpoise correction. Open shells are unrestricted, and so is a singlet where that lowers it. Each species has the spin that is lowest in ωB97M-V, which is the main method. ωB97M(2) is a double hybrid.", "CCSD(T)": "On restricted Hartree–Fock orbitals, in x2c-TZVPPall, plus MP2's change on going to x2c-QZVPPall with added diffuse functions. Hf to Hg instead have cc-pwCVTZ-PP and cc-pwCVQZ-PP, with core potentials. The valence is correlated, with any shells just under it, and the rest is frozen. It isn't extrapolated to a complete basis.", "thermal_terms": "An ideal gas at 1 bar, of rigid rotors with PBE0-D3(BJ)'s unscaled harmonic vibrations. The entropy of modes under about 100 cm⁻¹ is damped by Grimme's formula. Only one conformer counts, so entropies and free energies of floppy molecules are rough. All the methods share these terms, and the spin–orbit shift.", "charges_and_bond_orders": "Intrinsic charges and spin populations come from the DFT code's own form of intrinsic atomic orbitals, and bond orders are Wiberg–Mayer indices in similar orbitals.", "spin_orbit_coupling": "Only degenerate radicals' first-order lowering is counted, from their PBE0 orbitals, or for a free atom from the DFT code's built-in PBE atom."}, "check_against_measurements": "On 30 measured exchange enthalpies (nearly all the mean, per ligand, of replacing all of a centre's halides, methyls or hydrides with HF or water), ωB97M-V is off by a mean of 5 kJ/mol (11%), and passes the marks that were set beforehand. Its changes between like molecules are 19% off, and 58 of the 58 clear ones have the right sign. The other methods' mean errors are PBE0-D3(BJ) 15% on 32, r²SCAN-D4 10% on 32, ωB97M(2) 9.7%, CCSD(T) 7.6%. Cases that the two ωB97M functionals were probably fitted to don't count for those.", "check_of_the_search": "Of 139 random reactions that were searched again, with 2.5 times the effort and other random starts, 0 of 263 species and 2 of 32 saddles came out over 4 kJ/mol lower. The largest fall in a barrier was 41 kJ/mol (13%). The reaction enthalpies moved by a mean of 0.1 kJ/mol (0.04%). That leaves out 1 whose repeat hadn't ended.", "products_less_reactants": {"enthalpy_at_298_K_kJ_per_mol": {"ωB97M-V": -97.2, "PBE0-D3(BJ)": -89.2, "r²SCAN-D4": -101.0, "ωB97M(2)": -96.7, "CCSD(T)": -98.2}, "agreement": "The 5 values agree on its sign. They span 12 kJ/mol, or 12% of ωB97M-V's.", "its_parts_kJ_per_mol": {"ωB97M-V electronic energy": -87.2, "spin–orbit shift": 0.0, "PBE0-D3(BJ) zero-point energy": -11.7, "heating to 298 K": 1.7}, "PBE0-D3(BJ)_entropy_at_298_K_J_per_mol_K": -37, "ωB97M-V_Gibbs_energy_at_1_bar_kJ_per_mol": {"298 K": -86, "500 K": -79, "700 K": -72}, "D3(BJ)_dispersion's_part_of_PBE0's_value_kJ_per_mol": -3.3}, "barrier": {"path": "One step, in the reactant's spin, in which one molecule of the co-reactant binds to the centre, and passes a hydrogen to the leaving ligand's donor atom. No other mechanism was searched, and one may be faster. Any complex of the two reactants isn't calculated here. Where a Lewis acid meets a base such as NH3 or H2O, the barrier from their complex can be higher by 100 kJ/mol or more.", "search": "It's the lowest found in 40 tries with the learned potential OrbMol-v2, refined in PBE0-D3(BJ). Only the potential's own saddle, which lies close by, was followed downhill to both sides.", "check_against_measurements": "This kind of step is unchecked, as the check had no such case. A check on 9 measured activation energies (of β-hydride elimination from alkyls of B, Al and Ga, and of the decay of SiH4, Si2H6 and GeH4) missed its marks, as only 5 gave a saddle in PBE0. With ωB97M-V added for such saddles, 9 of the same cases give one, and ωB97M-V is off by a mean of 10 kJ/mol (6.3%), and most on Si2H6, whose saddle lies under its products. Its changes between like molecules are 83% off, and too few are clear for a verdict.", "from_the_separate_reactants_to_the_saddle_without_tunnelling": {"enthalpy_at_298_K_kJ_per_mol": {"ωB97M-V": 131.6, "PBE0-D3(BJ)": 122.2, "r²SCAN-D4": 116.7, "ωB97M(2)": 137.5, "CCSD(T)": 139.7}, "agreement": "The 5 values agree on its sign. They span 23 kJ/mol, or 18% of ωB97M-V's.", "its_parts_kJ_per_mol": {"ωB97M-V electronic energy": 137.6, "spin–orbit shift": 0.0, "PBE0-D3(BJ) zero-point energy": 0.3, "heating to 298 K": -6.4}, "PBE0-D3(BJ)_entropy_at_298_K_J_per_mol_K": -164, "ωB97M-V_Gibbs_energy_at_1_bar_kJ_per_mol": {"298 K": 180, "500 K": 214, "700 K": 248}, "D3(BJ)_dispersion's_part_of_PBE0's_value_kJ_per_mol": -8.3}, "saddle_in_PBE0-D3(BJ)": {"imaginary_wavenumber_cm⁻¹": 1150, "breaking": [{"bond": "O–H", "length_Å": 1.124, "order": 0.48}, {"bond": "Si–H", "length_Å": 1.767, "order": 0.39}], "forming": [{"bond": "H–H", "length_Å": 1.136, "order": 0.29}, {"bond": "Si–O", "length_Å": 1.896, "order": 0.43}], "moving_hydrogen's_intrinsic_charge_e": 0.32, "centre's_intrinsic_charge_e": 0.96, "atoms_Å": "Si 0.000 0.000 0.000; H -0.222 0.788 -1.566; H -0.424 1.268 0.648; H -0.179 -1.005 1.095; C 1.857 -2.755 -0.019; C 2.425 -1.365 0.238; C 2.651 -1.117 1.724; N 1.639 -0.307 -0.411; C 2.370 0.516 -1.373; C 3.524 1.278 -0.732; C 2.827 -0.281 -2.588; H 0.885 -2.877 0.462; H 1.741 -2.928 -1.090; H 2.523 -3.523 0.382; H 3.409 -1.342 -0.237; H 1.712 -1.169 2.277; H 3.088 -0.131 1.887; H 3.330 -1.866 2.140; H 1.656 1.261 -1.731; H 4.303 0.606 -0.364; H 3.170 1.879 0.106; H 3.989 1.945 -1.462; H 1.973 -0.753 -3.076; H 3.317 0.372 -3.313; H 3.541 -1.063 -2.319; O -1.490 -0.753 -0.899; H -1.015 -0.025 -1.612; H -1.388 -1.681 -1.130"}}, "rates": {"method": "Transition-state theory for this one path, with no tunnelling or recrossing, for a free precursor molecule in 100 Pa of the co-reactant. It's capped where the step or its reverse would outrun the collisions of hard spheres 5 Å across. Where the two bind by over about 90 kJ/mol, most of the precursor can be held as their complex, and reacts more slowly than this. It's the forward rate alone, in the high-pressure limit, so a small molecule at a reactor's pressure can be far slower, and a surface far faster. The rates aren't checked against measurements, and an error of 10 kJ/mol changes one 8-fold at 300 °C. The methods share their entropies, whose error can be tenfold too, and isn't in the spread.", "200 °C": {"log10_of_the_rate_per_s": {"ωB97M-V": -13.1, "PBE0-D3(BJ)": -12.1, "r²SCAN-D4": -11.5, "ωB97M(2)": -13.8, "CCSD(T)": -14.0}, "spread_across_methods_in_powers_of_ten": 2.5, "in_ωB97M-V": {"set_by": "the saddle", "ΔH_kJ_per_mol": 131, "log10_of_the_prefactor_of_exp(−ΔH/RT)_per_s": 1.3}}, "300 °C": {"log10_of_the_rate_per_s": {"ωB97M-V": -10.6, "PBE0-D3(BJ)": -9.7, "r²SCAN-D4": -9.2, "ωB97M(2)": -11.1, "CCSD(T)": -11.3}, "spread_across_methods_in_powers_of_ten": 2.1, "in_ωB97M-V": {"set_by": "the saddle", "ΔH_kJ_per_mol": 131, "log10_of_the_prefactor_of_exp(−ΔH/RT)_per_s": 1.4}}, "400 °C": {"log10_of_the_rate_per_s": {"ωB97M-V": -8.7, "PBE0-D3(BJ)": -8.0, "r²SCAN-D4": -7.6, "ωB97M(2)": -9.2, "CCSD(T)": -9.4}, "spread_across_methods_in_powers_of_ten": 1.8, "in_ωB97M-V": {"set_by": "the saddle", "ΔH_kJ_per_mol": 132, "log10_of_the_prefactor_of_exp(−ΔH/RT)_per_s": 1.5}}}, "species": [{"species": "SiH3(NiPr2)", "name": "(diisopropylamino)silane (DIPAS)", "formula": "C6H17NSi", "spin": "singlet", "starts_relaxed": {"by the learned potential": 32, "by DFT, until clearly higher": 2}, "in_PBE0-D3(BJ)": {"bonds_to_the_centre": [{"ligand": "H", "count": 2, "distances_Å": {"Si–H": 1.496}, "bond_order": 0.89, "relaxed_force_constant_N_per_m": 265, "ligand's_intrinsic_charge_e": -0.17}, {"ligand": "H", "count": 1, "distances_Å": {"Si–H": 1.486}, "bond_order": 0.94, "relaxed_force_constant_N_per_m": 278, "ligand's_intrinsic_charge_e": -0.14}, {"ligand": "NiPr2", "count": 1, "distances_Å": {"Si–N": 1.716}, "bond_order": 0.9, "relaxed_force_constant_N_per_m": 426, "ligand's_intrinsic_charge_e": -0.32}], "angles_degrees": {"H–Si–H": [107, 110], "H–Si–N": [108, 110, 115]}, "centre's_charge_e": {"intrinsic": 0.76, "Bader": 2.83}, "dipole_moment_D": 1.33, "highest_filled_level_eV": -6.21, "orbital_gap_eV": 5.99, "zero_point_energy_kJ_per_mol": 578.1, "entropy_at_298_K_J_per_mol_K": 434, "strongest_harmonic_infrared_bands_[cm⁻¹,km/mol]": [[972, 317], [1230, 185], [2152, 162], [2212, 210], [3123, 121]], "atoms_Å": "Si 0.000 0.000 0.000; H -0.623 -0.753 -1.132; H -0.456 1.410 -0.116; H -0.522 -0.604 1.254; C 2.022 -2.450 0.232; C 2.494 -1.065 0.655; C 2.511 -0.926 2.171; N 1.716 0.002 0.026; C 2.427 0.915 -0.865; C 3.494 1.716 -0.129; C 2.999 0.220 -2.096; H 0.997 -2.633 0.566; H 2.048 -2.557 -0.853; H 2.651 -3.228 0.672; H 3.524 -0.954 0.304; H 1.504 -1.030 2.580; H 2.892 0.053 2.463; H 3.140 -1.694 2.628; H 1.678 1.633 -1.218; H 4.287 1.069 0.253; H 3.057 2.252 0.714; H 3.959 2.442 -0.800; H 2.214 -0.308 -2.641; H 3.460 0.944 -2.771; H 3.768 -0.507 -1.821"}}, {"species": "H2O", "name": "water", "formula": "H2O", "smiles": "O", "spin": "singlet"}, {"species": "SiH2(NiPr2)(OH)", "name": "(diisopropylamino)(hydroxy)silane", "formula": "C6H17NOSi", "spin": "singlet", "starts_relaxed": {"by the learned potential": 32, "by DFT, until clearly higher": 3}, "in_PBE0-D3(BJ)": {"bonds_to_the_centre": [{"ligand": "H", "count": 2, "distances_Å": {"Si–H": 1.479}, "bond_order": 0.91, "relaxed_force_constant_N_per_m": 288, "ligand's_intrinsic_charge_e": -0.15}, {"ligand": "NiPr2", "count": 1, "distances_Å": {"Si–N": 1.708}, "bond_order": 0.91, "relaxed_force_constant_N_per_m": 443, "ligand's_intrinsic_charge_e": -0.33}, {"ligand": "OH", "count": 1, "distances_Å": {"Si–O": 1.655}, "bond_order": 0.76, "relaxed_force_constant_N_per_m": 438, "ligand's_intrinsic_charge_e": -0.47}], "angles_degrees": {"H–Si–H": [113], "H–Si–N": [107, 109], "H–Si–O": [103, 109], "N–Si–O": [116]}, "centre's_charge_e": {"intrinsic": 1.13, "Bader": 2.98}, "dipole_moment_D": 2.18, "highest_filled_level_eV": -6.42, "orbital_gap_eV": 6.15, "zero_point_energy_kJ_per_mol": 596.7, "entropy_at_298_K_J_per_mol_K": 455, "strongest_harmonic_infrared_bands_[cm⁻¹,km/mol]": [[835, 128], [926, 186], [942, 129], [2210, 123], [3123, 122]], "atoms_Å": "Si 0.000 0.000 0.000; H 0.806 -0.198 -1.225; H -1.449 0.152 -0.291; C -1.431 -0.760 2.779; C -0.859 -1.866 1.901; C -1.962 -2.601 1.152; N 0.181 -1.373 1.000; C 1.514 -1.960 1.132; C 2.161 -1.652 2.478; C 1.517 -3.454 0.836; H -0.639 -0.265 3.344; H -1.946 -0.009 2.171; H -2.161 -1.159 3.486; H -0.381 -2.588 2.570; H -2.694 -3.021 1.846; H -1.545 -3.412 0.554; H -2.487 -1.922 0.477; H 2.129 -1.480 0.362; H 1.599 -2.098 3.303; H 2.210 -0.575 2.640; H 3.175 -2.054 2.518; H 0.927 -4.009 1.569; H 1.103 -3.650 -0.153; H 2.535 -3.848 0.871; O 0.592 1.427 0.594; H 0.169 1.784 1.373"}}, {"species": "H2", "name": "hydrogen", "formula": "H2", "smiles": "[H][H]", "spin": "singlet"}], "run_times": ["search over shapes, conformers and spins, with the learned potential OrbMol-v2, 4 runs (2 to 26 atoms): 10 to 119 s each on 4 vCPUs (AMD EPYC).", "PBE0-D3(BJ) relaxations and vibrations, in the DFT code, 2 runs (25 to 26 atoms): 75 to 117 s each on 8 vCPUs (AMD EPYC).", "single points in four functionals, with PBE0's charges and bond orders, in the DFT code, 3 runs (25 to 28 atoms): 97 to 120 s each on 8 vCPUs (AMD EPYC).", "PBE0-D3(BJ) relaxations and vibrations, in the DFT code, 2 runs (2 to 3 atoms): 3 to 7 s each on 4 vCPUs (AMD EPYC).", "single points in four functionals, with PBE0's charges and bond orders, in the DFT code, 2 runs (2 to 3 atoms): 10 to 13 s each on 4 vCPUs (AMD EPYC).", "CCSD(T) in a triple-zeta basis, and MP2 in a quadruple-zeta one, in the DFT code, 2 runs (25 to 26 atoms): 213 to 361 s each on 32 vCPUs (AMD EPYC).", "CCSD(T) in a triple-zeta basis, and MP2 in a quadruple-zeta one, in the DFT code, 2 runs (2 to 3 atoms): 3 s each on 4 vCPUs (AMD EPYC).", "search for the saddle point, with the learned potential OrbMol-v2 (28 atoms): 599 s on 4 vCPUs (AMD EPYC).", "PBE0-D3(BJ) saddle search and vibrations, in the DFT code (28 atoms): 115 s on 8 vCPUs (AMD EPYC).", "CCSD(T) in a triple-zeta basis, and MP2 in a quadruple-zeta one, in the DFT code (28 atoms): 27 s on one H100."]}